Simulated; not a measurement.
{"formula": "Ba2FeScO5", "space_group": "P2_1/m", "property": "orbital make-up of the electronic states", "method": {"name": "r²SCAN+U (U = 2.5 eV on Fe), with Löwdin's projections of the states", "program": "our DFT code", "known_error": "In our tests on eleven compounds of Cr to Ni, VASP's U, which acts on other orbitals than our DFT code's, gave the d states 1 to 9 points more of the valence edge, in one made the lowest empty state another band's, and moved the d states' centre up by up to 0.4 eV and the anion's p down by up to 0.6 in the five where those were compared, while another choice of orbitals often changes a share by 10 to 60% of itself."}, "notes": ["Our DFT code projects the states on free atoms' orbitals, made orthogonal by Löwdin's method, and our own script averages over energy, so counts and shares are approximate.", "A shell's centre is the mean energy of the middle 80% of its filled states, over all its element's atoms, and its marks are the means around their 10% and 90% points. Its count includes its share of the bonds, so a formally empty shell has one too.", "What a shell has below the lowest energy that is counted, as in the 2s bands of N, O and F, is left out, so its count can be short.", "Energies are from the valence-band top, and states are counted down to −12 eV, or −17 for Ba 5p. A shell may have gaps between its marks, so its centre is a mean and needn't be a level. Weight in a distant band can pull a mark far out, and the centre too.", "The U lowers the filled states of the shell that it acts on and raises the empty ones, so these figures depend on its size.", "The shares of the highest filled and the lowest empty state are means over any states that are degenerate with them. Those within 0.3 eV can differ, since a flatter band nearby can outweigh that state.", "The rest of the states lies in shells that aren't named, such as most elements' outer s, or in no orbital, as between the atoms. Most metals' empty p shells aren't projected on, so their neighbours' counts and shares take in part of that weight.", "The empty d shell of Ba is projected on for the shares, and not for the counts.", "The d shells of Ba and Sc are wide enough to take in part of the neighbours' states, so their weight in the filled states can be too high.", "These states are calculated without spin–orbit coupling, which would split Ba 5p.", "The remaining notes are on the crystal's structure and ground state.", "In our tests on oxides, the gap in r²SCAN with a U missed measured ones by 0.5 eV on average, and was about as often too wide as too narrow.", "r²SCAN+U can choose the wrong magnetic order, or give one to a crystal that really has none."], "structure": {"cell": {"a": 7.171, "b": 5.888, "c": 7.311, "beta": 115.43}, "sites": [["Ba", "2e", 0.1383, 0.25, 0.3659], ["Ba", "2e", 0.6263, 0.25, 0.8837], ["Fe", "2e", 0.6673, 0.25, 0.3403], ["Sc", "2e", 0.1079, 0.25, 0.8786], ["O", "2a", 0, 0, 0], ["O", "2e", 0.384, 0.25, 0.1695], ["O", "2e", 0.791, 0.25, 0.6225], ["O", "4f", 0.2297, 0.004, 0.7445]], "relaxed_in": "r²SCAN+U (U = 2.5 eV on Fe)", "starting_structure": "a guess, made by putting other elements into another crystal's structure, and relaxing or resizing it with learned potentials"}, "values": {"filled_shells": {"Ba 5p": {"electrons_per_atom": 5.9, "centre_eV": -11.15, "lower_mark_eV": -11.5, "upper_mark_eV": -10.4}, "Fe 3d": {"electrons_per_atom": 5.8, "centre_eV": -5.0, "lower_mark_eV": -6.0, "upper_mark_eV": -1.2}, "Sc 3d": {"electrons_per_atom": 1.2, "centre_eV": -2.49, "lower_mark_eV": -4.8, "upper_mark_eV": -1.2}, "O 2p": {"electrons_per_atom": 5.2, "centre_eV": -2.02, "lower_mark_eV": -4.0, "upper_mark_eV": -0.7}}, "shares_within_0.3_eV_of_the_valence_band_top_percent": {"O 2p": 77, "Fe 3d": 16, "Ba 5d": 2, "Sc 3d": 2, "the rest": 4}, "shares_within_0.3_eV_of_the_conduction_band_bottom_percent": {"Fe 3d": 69, "O 2p": 13, "Ba 5d": 8, "Sc 3d": 5, "the rest": 5}, "shares_of_the_highest_filled_state_percent": {"O 2p": 79, "Fe 3d": 15, "Ba 5d": 1, "Sc 3d": 1, "the rest": 3}, "shares_of_the_lowest_empty_state_percent": {"Fe 3d": 75, "Ba 5d": 9, "O 2p": 7, "Sc 3d": 7, "the rest": 3}}, "ground_state": {"method": "r²SCAN+U", "program": "our DFT code", "energy_above_hull_meV_per_atom": 0, "magnetic_order": "antiferromagnetic"}, "notes_on_the_results": {"notes": ["The highest energy at which Ba 5p holds most of the states is −10.81 eV, and the next band begins 4.75 eV above that."]}, "run_times": {"this_property": ["Our DFT code, r²SCAN+U single point with density of states, 2 runs (36 atoms, 36 k-points, 441-point k-mesh for the density of states, spin-polarised): 3.7 to 3.8 min each on 16 vCPUs (AMD EPYC).", "Of these, the runs added for the analysis of the shells (methods run: r²SCAN+U) used 59 vCPU-minutes.", "Of these, the runs added for the analysis of the band edges (methods run: r²SCAN+U) used 61 vCPU-minutes.", "A calculation may also rest on runs that weren't added for it."]}}